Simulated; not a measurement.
{"film": "amorphous InGaZnO₄", "defect": "an oxygen vacancy", "method": "Plane-wave PAW DFT in VASP 6.6.1, with the potentials In_d, Ga_d_GW, Zn, O and H, at 450 eV, in a periodic amorphous cell of about 72 metal atoms, made self-consistent at the one k-point (¼, ¼, ¼). Each run begins with a rough one in PBEsol, which in a charged cell gives a BRMIX warning, as it starts from neutral atoms. Every run is a single point at a structure that r²SCAN relaxed in our DFT code, in a cell that a learned potential had quenched. A defect's structure is a minimum from a search about one site. It needn't be the lowest there, nor its charge the stable one. The cell has one defect for about 100 O, and a uniform background cancels any charge. Its O are matched to the perfect film's by the least movement, which also names any vacant site, and a distance from the defect is from the nearest of that site and its H. r²SCAN and LAK are meta-GGAs, and HSE06 is a screened hybrid. A shift is a core electron's binding energy, as XPS sees it, less its element's mean in the perfect cell. An initial-state shift has no hole, and is that of the depth of r²SCAN's 1s level, for the metals too. A shift with the hole comes from the cost in total energy of taking an electron from one atom's O 1s, In 3d, Ga 2p or Zn 2p shell and out of the cell, while the valence electrons relax, without spin, and the atoms and the other core electrons are held. That cost less the 1s level's depth is set against its mean over eight O, or two atoms of that metal, drawn at random from the perfect cell, and the difference is added to the initial-state shift. A defect's cell is aligned with the perfect one on the levels of the half of the atoms that lie furthest from the defect. The atoms described are any hydroxyl's O, the nearest metal to any H on metal and, where electrons are trapped, the nearby metal or pair of metals whose spheres gain most s electrons in r²SCAN. Beside an H, those must also match the metals that hold the electrons in our DFT code. If that leaves no O or no metal, the most changed one is added, which is that within 4 Å whose 1s level the defect moves most, up or down. In, Ga and Zn count as bonded to O within 2.65, 2.35 and 2.5 Å, and to H within 2.45, 2.2 and 2.25, and H to O within 1.3.", "film's_making": "The film is modelled by 8 cubic, periodic and stoichiometric cells of 168 atoms, with no surface and no hydrogen of their own. A learned potential cooled each from a melt, at 10 K/ps from 1,900 to 700 K, at no pressure. r²SCAN relaxed the cells to zero pressure, though a cube keeps a shear stress of about 1 GPa, and aged them: it put a vacancy (neutral, and +2) or a proton at each O, or a hydride beside each metal atom, relaxed, undid that and relaxed again, and kept any form that was over 0.04 eV lower with no O–O or metal–metal bond. A wider search can still find lower ones. A sputtered or ALD film isn't made so, and its structure may differ.", "known_errors": "An initial-state shift can have the wrong sign beside a defect: in our first 450 or so defects, r²SCAN's hole added 0.4 to 1.0 eV at a hydroxyl, and took 0.3 to 1.0 eV from a metal with trapped electrons, 0.2 ± 0.1 from a hydride's metal and 0.1 ± 0.2 from an O beside a vacancy. Beside a charged defect that was alone, with no free carriers, the shifts would be roughly 0.2 eV higher for each positive charge and lower for each negative one, which can be 100% of them, and that isn't added. The few drawn atoms leave the zero of the shifts with a hole unsure by about 0.04 eV, or 8% of a shift of 0.5 eV. In five defects' cells, a cutoff of 600 eV or four k-points moved r²SCAN's shifts by at most 0.01 eV, or 2% of their mean size. Between gases, such shifts were within about 5% of those of PySCF with all electrons, though each metal had only two or three gases. No larger cell was tried, and no second code has repeated a film.", "lab_check": "Against hydroxyls' measured O 1s shifts in eight crystalline hydroxides and oxyhydroxides, r²SCAN's were 14% (0.16 eV) off on average, mostly too small, which passes our bar of 25%. LAK's and HSE06's were 12% off. In amorphous InGaZnO₄, ZnGa₂O₄ and ZnAl₂O₄, seven separations of O 1s from a metal's line, less the same in that metal's own oxide, were 92% (0.23 eV) off in r²SCAN, which misses that bar, though the sources themselves scatter by 0.1 to 0.3 eV. The shifts of metal–metal bonds in GaSe and InSe had the right sign and were 33% too small, but are too few for a test. No shift at a vacancy or a hydride was checked.", "series": "XPS shifts: oxygen vacancies in amorphous InGaZnO₄", "cell": {"name": "cell 5, site 152", "atoms_with_no_defect": "In24 Ga24 Zn24 O96", "side_Å": 12.84, "film's_density_g/cm³": 5.84}, "charge": "0", "metals_about_the_vacant_site_in_the_perfect_film": "InGaZn", "atoms_within_4_Å_of_the_defect_or_described_below,_by_their_numbers_in_this_cell,_xyz_in_Å": "the vacant site: 0.00 0.00 0.00; Ga 24: -1.48 -0.94 0.39; In 6: 1.01 -0.75 -1.71; Zn 63: 1.31 0.70 1.91; O 124: -2.57 -0.02 -1.01; O 150: -0.41 0.39 -2.74; O 110: -2.07 0.14 1.90; Ga 41: -1.56 1.51 -1.79; O 146: -0.31 -2.59 1.39; O 166: -0.05 2.24 2.01; O 86: 1.73 -2.42 -0.64; O 122: 2.02 1.45 -1.81; Ga 33: -1.85 1.98 1.69; O 149: 2.63 -0.87 1.75; O 155: -2.22 2.41 -0.14; O 139: 0.43 -0.44 3.28; Ga 39: 0.26 -3.44 -0.21; O 154: -1.36 -3.20 -1.14; O 115: 2.71 2.12 1.54; In 11: 1.38 -2.35 2.60; O 125: -0.59 3.10 -2.07; O 135: -3.00 -2.13 0.96", "about_this_form": ["In r²SCAN this form's highest filled level lies over the conduction edge or within 0.3 eV of it, so in a larger cell the band may take its electrons."], "atoms": [{"line": "O 1s of atom 166", "is": "the most changed O within 4 Å", "neighbours_(and_how_many_O_each_metal_has)": "Ga at 1.85 Å (4 O), Zn at 2.05 Å (4 O), Zn at 2.13 Å (5 O), In at 2.15 Å (5 O)", "from_the_defect_Å": 3.01, "in_the_perfect_film": "Ga at 1.83 Å (4 O), Zn at 2.06 Å (5 O), In at 2.12 Å (5 O), Zn at 2.14 Å (5 O)", "moved_from_there_Å": 0.09, "initial-state_shift_in_r²SCAN_eV": 0.38, "of_which_the_change_from_the_perfect_film_eV": 0.26, "shift_with_the_hole_eV": {"r²SCAN": 0.26, "LAK": 0.23, "HSE06": 0.25}}, {"line": "Ga 2p of atom 24", "is": "a metal with a share of the trapped electrons", "neighbours": "O at 1.94, 2.00, 2.01 and 2.25 Å; nearest metal Ga at 3.10 Å", "from_the_defect_Å": 1.8, "in_the_perfect_film": "O at 1.89, 1.91, 1.96, 1.98 and 2.13 Å; nearest metal Ga at 3.14 Å", "moved_from_there_Å": 0.12, "s_electrons_gained_in_r²SCAN": 0.14, "initial-state_shift_in_r²SCAN_eV": 0.45, "of_which_the_change_from_the_perfect_film_eV": 0.02, "shift_with_the_hole_eV": {"r²SCAN": -0.45, "LAK": -0.45, "HSE06": -0.55}}, {"line": "In 3d of atom 6", "is": "a metal with a share of the trapped electrons", "neighbours": "O at 2.10, 2.10, 2.20, 2.29 and 2.42 Å; nearest metal Ga at 3.16 Å", "from_the_defect_Å": 2.12, "in_the_perfect_film": "O at 2.09, 2.10, 2.17, 2.18, 2.32 and 2.38 Å; nearest metal Ga at 3.22 Å", "moved_from_there_Å": 0.11, "s_electrons_gained_in_r²SCAN": 0.06, "initial-state_shift_in_r²SCAN_eV": 0.11, "of_which_the_change_from_the_perfect_film_eV": 0.32, "shift_with_the_hole_eV": {"r²SCAN": -0.56, "LAK": -0.58, "HSE06": -0.65}}], "other_atoms_within_4_Å": {"columns": "the atom (and its neighbours), its distance from the defect in Å, its initial-state shift in r²SCAN, and the change in that from the perfect film, in eV", "rows": ["Zn 63 (4 O, was 5 O) 2.42 0.72 0.69", "O 124 (In2Ga2) 2.76 0.56 0.06", "O 150 (InGa2) 2.80 0.03 0.17", "O 110 (InGa3) 2.81 0.21 0.01", "Ga 41 (5 O) 2.81 0.16 0.05", "O 146 (In2Ga2) 2.96 0.51 -0.11", "O 86 (InGaZn) 3.04 -0.23 0.13", "O 122 (In3Ga) 3.08 0.02 0.03", "Ga 33 (4 O) 3.19 0.04 0.10", "O 149 (InGaZn2) 3.28 0.08 0.14", "O 155 (InGa2Zn) 3.28 0.50 0.03", "O 139 (In2GaZn) 3.34 0.02 0.11", "Ga 39 (4 O) 3.45 -0.01 -0.05", "O 154 (InGa2) 3.66 0.13 -0.11", "O 115 (In2Zn2) 3.76 0.29 0.15", "In 11 (5 O) 3.77 0.07 -0.04", "O 125 (Ga2Zn2) 3.77 -0.13 0.02", "O 135 (In3Ga) 3.80 0.19 -0.06"]}, "initial-state_shifts_in_r²SCAN_of_the_cell's_95_O": {"mean_change_from_the_perfect_film_of_the_14_within_4_Å_eV": 0.06, "greatest_eV": {"here": 0.63, "at_the_same_sites_in_the_perfect_film": 0.68}, "number_over_+0.8_eV": {"here": 0, "at_the_same_sites_in_the_perfect_film": 0}}, "mean_seconds_for_one_hole_on_16_vCPUs,_with_the_last_two_starting_from_r²SCAN's_orbitals": {"the start in PBEsol": 227, "r²SCAN": 445, "LAK": 491, "HSE06": 2521}, "run_times": ["r²SCAN ground state, with core levels and field gradients, in VASP, 2 runs (167 to 168 atoms): 502 to 1,021 s each on 16 vCPUs (AMD EPYC, Intel Xeon).", "single points with a core hole in r²SCAN, then LAK, then HSE06, in VASP, 3 runs (167 atoms): 3,148 to 4,142 s each on 16 vCPUs (AMD EPYC, Intel Xeon).", "LAK ground state, with core levels and field gradients, in VASP (167 atoms): 860 s on 16 vCPUs (AMD EPYC).", "HSE06 ground state, with core levels and field gradients, in VASP (167 atoms): 2,955 s on 16 vCPUs (AMD EPYC)."]}